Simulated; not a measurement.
{"formula": "BiCmV2O8", "space_group": "I-4m2", "property": "effective masses", "method": {"name": "r²SCAN without spin–orbit coupling or phonons, as the bare bands' conductivity masses, averaged over each edge's carriers at 300 K", "program": "The DFT code and BoltzTraP2 26.3.1"}, "notes": ["A carrier's mass is the harmonic mean over directions.", "The distance to the next band is the least at one k-point, among the states within 0.1 eV of the edge.", "A density-of-states mass is that of one band with both spins which would hold as many carriers.", "The moments are held in their order, which a real crystal may have lost at 300 K. Another order, even of nearly the same energy, can halve or double a heavy mass.", "In reality an actinide's 5f bands are much changed by spin–orbit coupling and by correlation, which are left out, so the figures for any edge that is made of them are only a rough guide.", "Coordinates of k are in the reciprocal axes of the conventional cell.", "The remaining notes are on the crystal's structure and ground state.", "Nearly all the compounds of Cm from which the hull is built are copies of like elements' compounds, so a missing competing phase is likelier than usual.", "With spin–orbit coupling a gap in r²SCAN is usually too narrow, so it needn't be nearer the real one than the gap without.", "r²SCAN can choose the wrong magnetic order, or give one to a crystal that really has none."], "caution": "Some of these results are doubtful; see the notes after them.", "values": {"electron_mass_mₑ": 1.5, "electron_masses_by_direction_mₑ": {"in the ab plane": 1.8, "along c": 1.3}, "electron_density_of_states_mass_mₑ": 0.97, "effective_density_of_conduction_states_at_300_K_per_cm3": 2.4e+19, "conduction_bottom_at": "Γ", "distance_to_the_next_conduction_band_of_its_spin_eV": 0.51, "distance_to_the_conduction_bottom_of_the_other_spin_eV": 0.12, "hole_mass_mₑ": 6.0, "hole_masses_by_direction_mₑ": {"in the ab plane": 9.2, "along c": 3.5}, "hole_density_of_states_mass_mₑ": 5.2, "effective_density_of_valence_states_at_300_K_per_cm3": 3e+20, "valence_top_at": "zone-boundary point k = (0.5, 0.5, 0)", "distance_to_the_next_valence_band_of_its_spin_eV": 0.02, "distance_to_the_valence_top_of_the_other_spin_eV": 0.49}, "structure": {"cell": {"a": 7.305, "c": 6.425}, "sites": [["Bi", "2a", 0, 0, 0], ["Cm", "2c", 0, 0.5, 0.25], ["V", "2b", 0, 0, 0.5], ["V", "2d", 0, 0.5, 0.75], ["O", "8i", 0.1812, 0, 0.6692], ["O", "8i", 0.3196, 0, 0.0802]], "relaxed_in": "r²SCAN", "starting_structure": "a calculated one, made by putting other elements into a structure from the Materials Project or the Crystallography Open Database, with its cell estimated from like compounds, by learned potentials and a fit to DFT's volumes"}, "ground_state": {"method": "r²SCAN", "program": "dft", "energy_above_hull_meV_per_atom": 2, "magnetic_order": "ferromagnetic", "kind_of_order_is_decided_in_this_method": false}, "notes_on_the_results": {"notes": ["HSE06 puts the valence top at zone-boundary point k = (0.5, 0.5, 0.5), so the holes' masses may differ from these.", "The remaining notes are on the crystal's structure and ground state.", "The magnetic order is undecided, since the lowest states are too close to rank with confidence.", "The gap depends on the order: in r²SCAN and on the same k-points, another state, with opposed spins and no net moment, has a gap that is 0.17 eV wider.", "Without spin–orbit coupling, a wide gap in r²SCAN of an oxide of Bi is typically within about 10% of the measured edge of absorption."], "on_the_method": {"known_error": "We have no test on magnets or on bands as narrow as its holes', whose masses depend strongly on the functional, and whose real carriers often hop as small polarons."}}, "run_times": {"this_property": ["r²SCAN single point with band energies, 5 runs (12 atoms, 256 k-points, spin-polarised): from 21 s (bands at 40 k-points) to 52 s (bands at 320 k-points) on 16 vCPUs (AMD EPYC), summing to 3.1 min.", "BoltzTraP2, band interpolation and Boltzmann transport (12 atoms, 12 bands, 240 irreducible k-points): 9 s on 4 vCPUs (AMD EPYC).", "Together these used 50 vCPU-minutes."]}}